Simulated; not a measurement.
{"formula": "FeGeOS", "space_group": "P2_12_12_1", "property": "Bader charges", "method": {"name": "r²SCAN, with Bader's analysis of the density", "program": "our DFT code", "known_error": "In our tests on over 100 crystals, our DFT code's and VASP's mean charges of an element differed by 0.01 e in the median, and by about 0.3 e at most, in perchlorates, where our DFT code's match a calculation with all the electrons."}, "notes": ["A Bader charge is not an oxidation state: in a salt it's usually smaller, and in an alloy it also counts how the atoms share the space.", "Our own script averages the atoms' charges, and gives any maximum of the density on a bond between two like atoms of a non-metal or metalloid to those atoms.", "The remaining notes are on the crystal's structure and ground state.", "r²SCAN can choose the wrong magnetic order, or give one to a crystal that really has none."], "caution": "The crystal's structure or ground state is in some doubt; see the notes after the results.", "values": {"mean_charges_e": {"Fe": 1.08, "Ge": 1.21, "O": -1.3, "S": -1.0}, "mean_basin_volumes_Å3": {"Fe": 12.8, "Ge": 16.8, "O": 14.5, "S": 27.4}}, "structure": {"cell": {"a": 5.087, "b": 6.927, "c": 8.113}, "sites": [["Fe", "4a", 0.06, 0.1192, 0.087], ["Ge", "4a", 0.0638, 0.1459, 0.3938], ["O", "4a", 0.1136, 0.8504, 0.0098], ["S", "4a", 0.0787, 0.4018, 0.9313]], "relaxed_in": "r²SCAN", "starting_structure": "a calculated one from the Open Quantum Materials Database"}, "ground_state": {"method": "r²SCAN", "program": "our DFT code", "energy_above_hull_meV_per_atom": 167, "magnetic_order": "antiferromagnetic"}, "notes_on_the_results": {"notes": ["The remaining notes are on the crystal's structure and ground state.", "In its magnetic order, a distortion shifts atoms by up to 0.02 Å, which is averaged out in the structure that is given.", "Without a U, the gap in r²SCAN of a compound with moments on an open d shell can be several times too narrow."]}, "run_times": {"this_property": ["Our DFT code, r²SCAN single point with Bader charges (32 atoms, 72 k-points, spin-polarised): 3.0 min on 16 vCPUs (AMD EPYC)."]}}